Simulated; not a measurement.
{"formula": "GeSF2", "space_group": "Pnna", "property": "refractive index and optical absorption", "method": {"name": "r²SCAN+rVV10 by independent particles, moved to HSE06's gap, without excitons, local fields, phonons or spin–orbit coupling", "program": "dft", "known_error": "In our tests on 54 crystals with direct gaps over 1.2 eV, it missed the refractive index measured below the gap by 3% on average, while Abbe numbers were about a quarter too high, and absorption near the edge was often only half the measured."}, "notes": ["Local fields would lower the index and the absorption most for light polarised perpendicular to its chains.", "The remaining notes are on the crystal's structure and ground state.", "The gap of a halide in r²SCAN+rVV10 is typically 25 to 35% too narrow, by our tests."], "structure": {"cell": {"a": 5.794, "b": 4.618, "c": 10.921}, "sites": [["Ge", "4c", 0.25, 0, 0.143], ["S", "4d", -0.0038, 0.25, 0.25], ["F", "8e", 0.0963, 0.7285, 0.4501]], "relaxed_in": "r²SCAN+rVV10", "starting_structure": "a calculated one from the Alexandria database"}, "values": {"refractive_index_at_long_wavelengths": 1.8, "electronic_permittivity": 3.23, "refractive_index_at_589_nm": 1.83, "refractive_index_at_589_nm_by_polarisation": {"along a": 1.9, "along b": 1.85, "along c": 1.75}, "birefringence_at_long_wavelengths": 0.138, "birefringence_at_589_nm": 0.157, "abbe_number": 29, "onset_of_direct_absorption_at_1_per_μm_eV": 4.57, "onset_above_band_gap_eV": 0.26, "onset_of_direct_absorption_at_10_per_μm_eV": 5.01, "direct_absorption_at_589_nm_per_μm": 0, "efficiency_of_an_ideal_solar_cell_0.5_μm_thick_by_direct_absorption_percent": 0.0}, "ground_state": {"method": "r²SCAN+rVV10", "program": "dft", "energy_above_hull_meV_per_atom": 31, "magnetic_order": "none"}, "notes_on_the_results": {"notes": ["Every transition is moved up by 0.88 eV, which makes the least direct gap 4.31 eV, as in HSE06. That is also its band gap.", "The transition across r²SCAN+rVV10's least direct gap, at Γ, is forbidden or nearly so: its Kane energy 2|p|²/m is under 0.01 eV. The first transition at that point whose mean Kane energy is 1 eV or more lies 0.61 eV higher.", "Some polarisation reaches 1 per μm at 4.44 eV, and at 5.02 eV all of them do, a spread of 0.59 eV. By axis, it is first reached at 4.80 eV along a, 4.44 eV along b and 5.02 eV along c.", "Up to 11 eV, the mean ε₂, smoothed, has 5 peaks, of which the lowest in energy and the most prominent are 1.5 at 5.1 eV, 4.2 at 6.8 eV, 4.4 at 8.7 eV and 4.7 at 10.2 eV.", "The onsets share the error of HSE06's gap. In our tests on crystals other than halides to which it gave 4 to 6 eV, HSE06 missed 14 measured band gaps by 0.4 eV on average, nearly always too narrow, and 28 edges of absorption by as much, either way."]}, "run_times": {"this_property": ["HSE06 single point with band energies (16 atoms, 16 k-points, bands at 4 k-points): 12 s on 16 vCPUs (AMD EPYC).", "r²SCAN+rVV10 single point with independent-particle optics, 2 runs (16 atoms, 60 k-points): 20 s (1 k-point for the optics, 29 empty bands) and 4.6 min (58 empty bands) on 4 vCPUs (AMD EPYC).", "Together these used 23 vCPU-minutes."]}}